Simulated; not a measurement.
{"formula": "CsSnSe3", "space_group": "P-1", "property": "point defect", "of": {"defect": "Sb on Se's site", "site": ["Se", "2i", 0.1851, 0.6228, 0.6148]}, "method": {"name": "HSE06 supercell at one k-point, with the atoms held where r²SCAN+rVV10 left them after a search in PBEsol, and corrected for its size", "program": "VASP 6.6.1, with our DFT code for the band gap and the permittivities, our DFT code for the step to the valence-band top, and pydefect 0.10.1 for the correction", "known_error": "Only two deep acceptors' levels were checked, which were 0.06 and 0.13 eV deeper than measured. Any check of this hybrid's levels against measurement, here or in the notes, used r²SCAN's step from the supercell's highest filled level to the valence-band top. None was repeated with the hybrid's own step, which is used here. That step is calculated in our DFT code, and is taken to be the same in VASP."}, "notes": ["Only the nearest neighbours are listed, so longer bonds may be left out.", "The remaining notes are on the crystal's structure and ground state.", "The gap in r²SCAN+rVV10 is typically 20 to 30% too narrow, by our tests."], "structure": {"cell": {"a": 7.13, "b": 7.112, "c": 8.08, "alpha": 93.55, "beta": 115.83, "gamma": 109.27}, "sites": [["Cs", "2i", 0.231, 0.1892, 0.3693], ["Sn", "2i", 0.2236, 0.5143, 0.9271], ["Se", "2i", 0.1851, 0.6228, 0.6148], ["Se", "2i", 0.228, 0.6986, 0.2115], ["Se", "2i", 0.3358, 0.2091, 0.9476]], "relaxed_in": "r²SCAN+rVV10", "starting_structure": "a calculated one from the Materials Project"}, "values": {"host_band_gap_eV": 1.89, "stable_charges": [1, 0, -1], "transition_levels": [{"charges": "+1/0", "above_valence_band_eV": null, "below_conduction_band_eV": null}, {"charges": "0/-1", "above_valence_band_eV": 1.51, "below_conduction_band_eV": 0.38}]}, "ground_state": {"method": "r²SCAN+rVV10", "program": "our DFT code", "energy_above_hull_meV_per_atom": 0, "magnetic_order": "none"}, "notes_on_the_results": {"notes": ["Charges from +1 to −1 were calculated, in a supercell of 50 atoms whose images lie 12.0 Å apart. There, at one mean-value k-point, away from Γ, VASP relaxed twelve defect structures with PBEsol, and then, with r²SCAN+rVV10, the best at each charge that the defect held. A relaxation stops, often at its first step in the second functional, once it is predicted to gain under 4 meV more in the first or 8 meV in the second, and that gain is counted. One that runs out of steps may have up to 50 meV left. The size correction (after Kumagai and Oba) uses a static permittivity of 6.0 to 12.9 by axis. Of three sites it is on the one that is lowest at a charge of −1, by 0.44 and 0.64 eV in PBEsol. Its other charges were started only there, and on another site its levels may differ.", "VASP then ran HSE06 on three of the defect's structures and on the perfect cell, with the atoms held. Those are the states that were stable in r²SCAN or might become so, and the hybrid hasn't tested any other charge. The valence-band top is the perfect cell's highest level, moved by HSE06's own step from its k-point to the true top, and the gap of 1.9 eV is HSE06's by our DFT code. These values leave out spin–orbit coupling, which hardly changes the ground state's gap. The step from the perfect cell's highest filled level to the valence-band top is 0.06 eV, by two HSE06 runs in our DFT code on r²SCAN+rVV10's structures: the perfect supercell at its one k-point, and the crystal's own cell on a k-mesh. Having only one k-point shifts that level, usually downwards through the exact exchange, and counting the step from it cancels that error.", "As the Fermi level rises through the gap, the defect's charge goes from +1 to 0, then −1. (0/−1) lies 1.51 eV above the valence-band top and 0.38 eV below the conduction-band bottom.", "At a charge of −1, it has 1 Se at 2.65 Å and 1 Sn at 2.73 Å, where Se had 1 Se at 2.40 Å and 1 Sn at 2.61 Å, and lies 0.3 Å off the site. At a charge of 0, with one unpaired electron and 68% of the atoms' spin on one Sb, it has 1 Se at 2.59 Å and 1 Sn at 2.79 Å, where Se had 1 Se at 2.40 Å and 1 Sn at 2.61 Å, and lies 0.4 Å off the site. At a charge of +1, it has 2 Se at 2.61 to 2.65 Å and 1 Sn at 2.82 Å, where Se had 1 Se at 2.40 Å and 1 Sn at 2.61 Å, and lies 0.8 Å off the site, and one Se atom has moved 1.4 Å off its site.", "With two or more holes, this defect may have a lower structure than the search found, since the atoms around it can then bond or move in more ways than were tried. So the values that this is likeliest to change aren't given, and the others are for the structures that were found."]}, "run_times": {"this_property": ["Our DFT code, r²SCAN single point, 2 runs (10 atoms): 12 s (36 k-points) and 38 s (144 k-points) on 4 vCPUs (Intel Xeon 6975P-C).", "Our DFT code, r²SCAN single point with band energies, 4 runs (10 atoms): from 12 s (36 k-points, bands at 15 k-points) to 54 s (36 k-points, bands at 146 k-points) on 4 vCPUs (Intel Xeon), summing to 2.1 min.", "Our DFT code, HSE06 single point with band energies (10 atoms, 48 k-points, bands at 1 k-point): 1.9 min on 32 vCPUs (AMD EPYC).", "Our DFT code, r²SCAN DFPT Γ-point phonons, permittivity and Born charges with their ground state (10 atoms, 48 k-points, further k-points of its own for the field's response): 4.0 min on 4 vCPUs (AMD EPYC 9R45).", "pydefect, finite-size charge corrections, 13 runs: 2 to 3 s each on 4 vCPUs (AMD EPYC), summing to 30 s.", "Our DFT code, HSE06 single point of the perfect supercell for the step to the valence-band top (50 atoms, 1 k-point): 31 s on 16 vCPUs (Intel Xeon).", "Our DFT code, HSE06 single point with band edges for the step to the valence-band top (10 atoms, 80 k-points): 33 s on 16 vCPUs (Intel Xeon).", "Its runs, timed or not, include those on the perfect crystal, and the semilocal search for the defect's structures."]}}